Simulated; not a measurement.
{"formula": "TiMnB", "space_group": "P-62m", "property": "Bader charges", "method": {"name": "r²SCAN, with Bader's analysis of the density", "program": "our DFT code", "known_error": "In our tests on over 100 crystals, our DFT code's and VASP's mean charges of an element differed by 0.01 e in the median, and by about 0.3 e at most, in perchlorates, where our DFT code's match a calculation with all the electrons."}, "notes": ["Sites are numbered by element in the order of the structure's list, and are given only where an element's atoms differ by 0.05 e or more.", "A Bader charge is not an oxidation state: in a salt it's usually smaller, and in an alloy it also counts how the atoms share the space.", "Our own script averages the atoms' charges, and gives any maximum of the density on a bond between two like atoms of a non-metal or metalloid to those atoms.", "Electrons between the atoms, as in an electride, count as an atom's unless the density has a maximum there.", "The remaining notes are on the crystal's structure and ground state.", "r²SCAN can give a metal moments that are too large, or that the real one lacks, and can choose the wrong order."], "structure": {"cell": {"a": 5.968, "c": 3.161}, "sites": [["Ti", "3f", 0.4108, 0, 0], ["Mn", "3g", 0.7551, 0, 0.5], ["B", "1a", 0, 0, 0], ["B", "2d", "1/3", "2/3", 0.5]], "relaxed_in": "r²SCAN", "starting_structure": "a calculated one from the Open Quantum Materials Database"}, "values": {"mean_charges_e": {"Ti": 1.43, "Mn": 0.03, "B": -1.46}, "charges_of_unlike_sites_e": {"B1": -1.2, "B2": -1.6}, "mean_basin_volumes_Å3": {"Ti": 9.0, "Mn": 11.6, "B": 11.8}}, "ground_state": {"method": "r²SCAN", "program": "our DFT code", "energy_above_hull_meV_per_atom": 45, "magnetic_order": "ferromagnetic"}, "run_times": {"this_property": ["Our DFT code, r²SCAN single point with Bader charges (9 atoms, 1,296 k-points, spin-polarised): 97 s on 4 vCPUs (AMD EPYC)."]}}